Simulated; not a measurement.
{"formula": "FrTlF3", "space_group": "Fm-3m", "property": "relaxed structure and formation energy", "method": {"name": "r²SCAN", "program": "our DFT code", "known_error": "On oxides and halides in our tests, it missed measured formation enthalpies by 0.07 eV per atom and volumes by 1% on average."}, "notes": ["A learned potential took the relaxation's first steps, and DFT finished it. No distortion of lower symmetry was looked for, except any that an order of spins or orbitals brings, so the crystal may be unstable against one.", "The values with spin–orbit coupling rest on a further run, with no atom moved. All the others leave it out. In our tests on six compounds, our DFT code and VASP differed by 0.01 eV per atom on average in the coupling's effect on the formation energy.", "The hull is built from a list of measured and predicted phases of these elements, in the same method. Most of those were relaxed by a learned potential and then loosely by DFT, which in a few left the potential's cell as it was.", "A label such as Tl1 counts that element's sites, in the structure's order.", "The formation energy is relative to bcc Fr (a calculated form, as the solid has never been made), hcp Tl and F₂ molecules.", "Nearly all the compounds of Fr from which the hull is built are copies of like elements' compounds, so a missing competing phase is likelier than usual.", "Francium has no stable isotope, so this crystal is radioactive.", "The gap of a halide in r²SCAN is typically 25 to 35% too narrow, by our tests."], "caution": "Some of these results are doubtful; see the notes after them.", "structure": {"cell": {"a": 9.632}, "sites": [["Fr", "8c", 0.25, 0.25, 0.25], ["Tl", "4a", 0, 0, 0], ["Tl", "4b", 0.5, 0.5, 0.5], ["F", "24e", 0.2259, 0, 0]], "relaxed_in": "r²SCAN", "before_relaxation": {"source": "a guess, made by putting other elements into another crystal's structure, with its cell estimated from like compounds, by learned potentials and a fit to DFT's volumes", "space_group": "Fm-3m", "cell": {"a": 9.72}, "sites": [["Fr", "8c", 0.25, 0.25, 0.25], ["Tl", "4a", 0, 0, 0], ["Tl", "4b", 0.5, 0.5, 0.5], ["F", "24e", 0.2269, 0, 0]]}}, "values": {"formation_energy_eV_per_atom": -2.421, "energy_above_hull_meV_per_atom": 0, "band_gap_eV": 2.7, "gap_is_direct": false, "least_direct_gap_eV": 3.23, "density_g_per_cm3": 7.2, "volume_Å3_per_atom": 22.34, "magnetic_order": "none", "formation_energy_with_spin_orbit_eV_per_atom": -2.389, "band_gap_with_spin_orbit_eV": 2.67, "least_direct_gap_with_spin_orbit_eV": 3.21, "dimensions_of_bonding": 3, "is_polar": false, "nearest_neighbours_Å": {"Tl–F": 2.18, "Fr–F": 3.41}, "neighbours": {"Fr": "12 F at 3.41 Å [FrF₁₂ cuboctahedron]", "Tl1": "6 F at 2.18 Å [TlF₆ octahedron]", "Tl2": "6 F at 2.64 Å [TlF₆ octahedron]", "F": "2 Tl at 2.18 and 2.64 Å (180° apart) and 4 Fr at 3.41 Å"}, "lowest_mixture_of_other_formulas": [{"formula": "Fr3TlF6", "space_group": "P2_1/c", "share_of_atoms": 0.667, "formation_energy_eV_per_atom": -2.595, "structure_is_by_analogy": true}, {"formula": "Tl3F5", "space_group": "Pnma", "share_of_atoms": 0.267, "formation_energy_eV_per_atom": -2.007, "structure_is_from": "Alexandria"}, {"formula": "TlF", "space_group": "Pbcm", "share_of_atoms": 0.067, "formation_energy_eV_per_atom": -1.882, "structure_is_from": "the Materials Project"}], "energy_above_that_mixture_meV_per_atom": -30}, "notes_on_the_results": {"notes": ["Through its 6 F, each Tl shares corners with 6 Tl (Tl–F–Tl 180°). That count leaves out Fr.", "Another structure of this formula, one built by analogy with a form of CsTlF₃, in space group R-3, is level with the crystal, and has nearly the same volume.", "The relaxed crystal is itself among the listed phases, one built by analogy with a form of CsTlF₃.", "No moments survive from a start with parallel spins.", "The band gap is indirect, from X to L. The least direct gap lies at a point near k = (0.83, 0.57, 0.08). Here k is in the reciprocal axes of the conventional cell."]}, "run_times": {"relaxation_and_ground_state": ["The learned potential PET-MAD, first guess at the structure, which DFT may not use (10 atoms): 13 s on 4 vCPUs (AMD EPYC).", "Our DFT code, r²SCAN single point, 3 runs (10 atoms): from 3 s (3×3×3 k-mesh) to 26 s (4×4×4 k-mesh, spin-polarised) on 4 vCPUs, summing to 43 s.", "Our DFT code, r²SCAN relaxation (10 atoms, 4×4×4 k-mesh, 5 steps): 35 s on 4 vCPUs (Intel Xeon).", "Our DFT code, r²SCAN single point with band energies, 3 runs (10 atoms, 4×4×4 k-mesh): from 5 s (bands at 15 k-points) to 13 s (bands at 17 k-points) on 4 vCPUs, summing to 28 s.", "Our DFT code, r²SCAN+SOC single point with band energies (10 atoms, 3×3×3 k-mesh, bands at 10 k-points): 26 s on 4 vCPUs (AMD EPYC).", "Together these used 9.7 vCPU-minutes."]}}